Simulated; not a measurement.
{"formula": "Mn3V2O8", "space_group": "Cmce", "property": "electric field gradients and quadrupole couplings", "method": {"name": "r²SCAN+U (U = 1.7 eV on Mn and 1 eV on V)", "program": "dft", "known_error": "In our tests on 74 crystals, none a known magnet or with a U, 83 quadrupole couplings lay typically 10% from the measured ones, but small ones can be far off, and in four salts with nearly degenerate d orbitals Fe's Mössbauer splittings were mostly 1.6 to 3 times too large."}, "notes": ["The gradients are for atoms at rest. Vzz is the tensor's principal value of largest size. A coupling is the size of eQVzz/h, for the isotope's tabulated quadrupole moment Q (Stone, IAEA, INDC(NDS)-0833, 2021). A site's number counts its element's sites in the structure's order.", "The gradients are those of the magnetic state, whose order, uneven filling of the orbitals or slight distortion can give a site a gradient or an asymmetry that the structure's symmetry forbids. Where it makes a site's atoms differ, the largest is given. An NQR line leaves out the hyperfine field of that order, which would split it.", "The remaining notes are on the crystal's structure and ground state.", "A non-collinear magnetic order, of which none was calculated, may be lower.", "In our tests on oxides of divalent Mn or Ni, the gap in r²SCAN with a U was mostly too narrow, by up to 1.8 eV.", "r²SCAN+U can choose the wrong magnetic order, or give one to a crystal that really has none."], "caution": "Some of these results are doubtful; see the notes after them.", "values": {"sites": {"Mn1": {"Vzz_1e21_V_per_m2": 4.36, "asymmetry": 0.43, "isotope": "55Mn", "quadrupole_coupling_size_MHz": 34.8, "highest_NQR_line_MHz": 10.1}, "Mn2": {"Vzz_1e21_V_per_m2": 0.175, "asymmetry": 0.34, "isotope": "55Mn", "quadrupole_coupling_size_MHz": 1.4, "highest_NQR_line_MHz": 0.41}, "V": {"Vzz_1e21_V_per_m2": 0.96, "asymmetry": 0.11, "Vzz_axis": "at 63° to its shortest bond (to O)", "isotope": "51V", "quadrupole_coupling_size_MHz": 1.2, "highest_NQR_line_MHz": 0.257}, "O1": {"Vzz_1e21_V_per_m2": 3.81, "asymmetry": 0.11, "isotope": "17O", "quadrupole_coupling_size_MHz": 2.36, "highest_NQR_line_MHz": 0.705}, "O2": {"Vzz_1e21_V_per_m2": 3.17, "asymmetry": 0.51, "isotope": "17O", "quadrupole_coupling_size_MHz": 1.96, "highest_NQR_line_MHz": 0.562}, "O3": {"Vzz_1e21_V_per_m2": 3.32, "asymmetry": 0.96, "isotope": "17O", "quadrupole_coupling_size_MHz": 2.06, "highest_NQR_line_MHz": 0.547}}}, "structure": {"cell": {"a": 6.222, "b": 11.736, "c": 8.474}, "sites": [["Mn", "4a", 0, 0, 0], ["Mn", "8e", 0.25, 0.1365, 0.25], ["V", "8f", 0, 0.121, 0.6187], ["O", "8f", 0, 0.0018, 0.7499], ["O", "8f", 0, 0.2466, 0.7234], ["O", "16g", 0.2239, 0.1174, 0.5027]], "relaxed_in": "r²SCAN+U (U = 1.7 eV on Mn and 1 eV on V)", "starting_structure": "a measured one from the Crystallography Open Database"}, "ground_state": {"method": "r²SCAN+U", "program": "dft", "energy_above_hull_meV_per_atom": 0, "magnetic_order": "ferrimagnetic", "kind_of_order_is_decided_in_this_method": false}, "notes_on_the_results": {"notes": ["Among the atoms of V, Vzz lies along 2 different directions.", "By Löwdin's projections, V's d orbitals hold 3.23 electrons, and dxy + dx²−y² − (dxz + dyz)/2 − dz² is +0.06, with z along the axis of Vzz. These counts move charge from anions to cations, so they compare only between sites with like neighbours, and to about 0.03 electron. A positive imbalance makes Vzz more positive, but uneven p orbitals, which aren't counted, often outweigh it.", "Where the asymmetry is near 1, Vzz's sign and axis say little.", "The remaining notes are on the crystal's structure and ground state.", "The magnetic order is undecided, since the lowest states are too close to rank with confidence.", "The gap depends on the order: in r²SCAN+U and on the same k-points, another state, with opposed spins and no net moment, has a gap that is 0.27 eV wider."]}, "run_times": {"this_property": ["r²SCAN+U single point with electric field gradients (26 atoms, 144 k-points, spin-polarised): 36 s on 16 vCPUs (AMD EPYC).", "r²SCAN+U single point (26 atoms, 144 k-points, spin-polarised): 47 s on 16 vCPUs (AMD EPYC).", "Together these used 22 vCPU-minutes."]}}